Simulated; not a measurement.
{"formula": "SrAgScTe3", "space_group": "C2/m", "property": "effective masses", "method": {"name": "r²SCAN+rVV10 without spin–orbit coupling or phonons, as the bare bands' conductivity masses, averaged over each edge's carriers at 300 K", "program": "The DFT code and BoltzTraP2 26.3.1", "known_error": "In our tests against HSE06 with spin–orbit coupling, r²SCAN's mean masses were 8% off for the electrons of 12 semiconductors and 13% off for the holes of nine, which were mostly too light."}, "notes": ["A carrier's mass is the harmonic mean over directions.", "The distance to the next band is the least at one k-point, among the states within 0.1 eV of the edge.", "Spin–orbit coupling on its heavy atoms can change the masses markedly.", "Coordinates of k are in the reciprocal axes of the conventional cell.", "The remaining notes are on the crystal's structure and ground state.", "r²SCAN+rVV10 puts Cu's and Ag's filled d levels too high, so such a compound's gap is typically 0.6 to 1.1 eV too narrow, and can close.", "With spin–orbit coupling a gap in r²SCAN+rVV10 is usually too narrow, so it needn't be nearer the real one than the gap without."], "caution": "The crystal's structure or ground state is in some doubt; see the notes after the results.", "structure": {"cell": {"a": 19.063, "b": 4.287, "c": 8.899, "beta": 102.07}, "sites": [["Ag", "4i", 0.0364, 0, 0.7107], ["Sr", "4i", 0.369, 0, 0.9276], ["Sc", "4i", 0.3352, 0, 0.4137], ["Te", "2a", 0, 0, 0], ["Te", "2d", 0, 0.5, 0.5], ["Te", "4i", 0.1754, 0, 0.3678], ["Te", "4i", 0.1853, 0, 0.8206]], "relaxed_in": "r²SCAN+rVV10", "starting_structure": "a calculated one from the Open Quantum Materials Database"}, "values": {"electron_mass_mₑ": 0.49, "electron_masses_by_direction_mₑ": {"along b": 0.37, "along c": 0.39, "normal to the bc plane": 1.1}, "electron_density_of_states_mass_mₑ": 0.52, "effective_density_of_conduction_states_at_300_K_per_cm3": 9.4e+18, "conduction_bottom_at": "zone-boundary point k = (1, 0, 0)", "distance_to_the_next_conduction_band_eV": 0.4, "hole_mass_mₑ": 0.37, "hole_masses_by_direction_mₑ": {"along b": 0.16, "at 12° from c": 0.8, "at 12° from the normal to the bc plane": 1.7}, "hole_density_of_states_mass_mₑ": 0.54, "effective_density_of_valence_states_at_300_K_per_cm3": 1e+19, "valence_top_at": "Γ", "distance_to_the_next_valence_band_eV": 0.22}, "ground_state": {"method": "r²SCAN+rVV10", "program": "dft", "energy_above_hull_meV_per_atom": 56, "magnetic_order": "none"}, "notes_on_the_results": {"notes": ["The remaining notes are on the crystal's structure and ground state.", "The crystal lies 56 meV per atom above another structure of this formula, one from OQMD in space group Pnma."]}, "run_times": {"this_property": ["r²SCAN+rVV10 single point with band energies, 6 runs (12 atoms, 80 k-points): from 10 s (bands at 50 k-points) to 31 s (bands at 320 k-points) on 16 vCPUs, summing to 2.5 min.", "BoltzTraP2, band interpolation and Boltzmann transport (12 atoms, 4 bands, 646 irreducible k-points): 25 s on 4 vCPUs (AMD EPYC).", "Together these used 42 vCPU-minutes."]}}